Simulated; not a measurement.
{"formula": "TiCuZn", "space_group": "P-62m", "property": "orbital make-up of the electronic states", "method": {"name": "r²SCAN, with Löwdin's projections of the states", "program": "our DFT code", "known_error": "In our tests on 61 crystals, our DFT code and VASP agreed within 0.05 eV on a centre and 1 point on a share nine times in ten, but another choice of orbitals often changes a share by 10 to 60% of itself, and typically moves a centre by 0.1 eV, or by 0.3 for an early metal's d and 0.7 for a metal's p."}, "notes": ["Our DFT code projects the states on free atoms' orbitals, made orthogonal by Löwdin's method, and our own script averages over energy, so counts and shares are approximate.", "A shell's centre is the mean energy of the middle 80% of its filled states, over all its element's atoms, and its marks are the means around their 10% and 90% points. Its count includes its share of the bonds, so a formally empty shell has one too.", "In our tests against measurement (in arXiv:1505.05245 and arXiv:2007.11150), r²SCAN put the d states of Zn and Cd 1.6 to 3.2 eV too high.", "Energies are from the Fermi level, and states are counted down to −12 eV, or −17 for Ti 3d and Zn 3d. A shell may have gaps between its marks, so its centre is a mean and needn't be a level. Weight in a distant band can pull a mark far out, and the centre too.", "Densities of states are of both spins, and are converged to about 5%, except beside narrow peaks and in dips. Those at the Fermi level are averaged over about 0.1 eV, so beside a steep edge they take in its tail.", "The rest of the states lies in shells that aren't named, such as most elements' outer s, or in no orbital, as between the atoms. Most metals' empty p shells aren't projected on, so their neighbours' counts and shares take in part of that weight.", "The remaining notes are on the crystal's structure and ground state.", "r²SCAN can give a metal moments that are too large, or that the real one lacks, and can choose the wrong order."], "caution": "The crystal's structure or ground state is in some doubt; see the notes after the results.", "structure": {"cell": {"a": 7.085, "c": 2.892}, "sites": [["Ti", "3f", 0.3846, 0, 0], ["Cu", "1a", 0, 0, 0], ["Cu", "2d", "1/3", "2/3", 0.5], ["Zn", "3g", 0.7158, 0, 0.5]], "relaxed_in": "r²SCAN", "starting_structure": "a calculated one from the Alexandria database"}, "values": {"filled_shells": {"Ti 3d": {"electrons_per_atom": 3.1, "centre_eV": -1.58, "lower_mark_eV": -4.6, "upper_mark_eV": -0.2}, "Cu 3d": {"electrons_per_atom": 9.7, "centre_eV": -3.49, "lower_mark_eV": -4.2, "upper_mark_eV": -2.7}, "Zn 3d": {"electrons_per_atom": 9.9, "centre_eV": -7.25, "lower_mark_eV": -7.5, "upper_mark_eV": -6.9}}, "states_at_the_fermi_level_per_eV_per_atom": 0.48, "mean_states_per_eV_per_atom_in_ranges_from_the_fermi_level": {"−1.5 to 0 eV": 0.7, "−0.3 to 0 eV": 0.67, "0 to 0.3 eV": 0.3, "0 to 1.5 eV": 0.72}, "shares_at_the_fermi_level_percent": {"Ti 3d": 67, "Cu 3d": 7, "Zn 3d": 1, "the rest": 26}, "states_at_the_fermi_level_per_eV_per_atom_of_its_element": {"Ti 3d": 0.97, "Cu 3d": 0.094, "Zn 3d": 0.011}}, "ground_state": {"method": "r²SCAN", "program": "our DFT code", "energy_above_hull_meV_per_atom": 29, "magnetic_order": "ferromagnetic", "kind_of_order_is_decided_in_this_method": false}, "notes_on_the_results": {"notes": ["Within 1.5 eV of the Fermi level the density of states, per eV and atom and averaged over about 0.1 eV, is highest (1.17) at +1.45 eV. Within 1.5 eV of the Fermi level it is lowest (0.21) at +0.25 eV.", "The remaining notes are on the crystal's structure and ground state.", "The magnetic order is undecided, since the lowest states are too close to rank with confidence."]}, "run_times": {"this_property": ["Our DFT code, r²SCAN single point with density of states (9 atoms, 432 k-points, 2,783-point k-mesh for the density of states, spin-polarised): 47 s on 16 vCPUs (AMD EPYC)."]}}